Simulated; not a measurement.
{"formula": "YAl2", "space_group": "Fd-3m", "property": "surface energy and work function", "of": {"face": "(1 1 0)", "termination": "half a plane of Al, with YAl at 1.39 Å beneath it as cut"}, "method": {"name": "r²SCAN on a slab", "program": "dft", "known_error": "In our r²SCAN tests, work functions were 0.2 eV too low on average and up to 0.7 (37 faces of 16 crystals), and five elements' mean surface energies within 21% of measurement; compounds' are untested."}, "notes": ["The surface stress is rough: in our test on one face of a metal, it went from 0.8 to 1.9 N/m with the mesh and the thickness.", "The cut leaves half of one plane on each side, and a face that ends in a whole plane can have very different values.", "The cut breaks 32.1 Y–Al (3.26 Å), 13.8 Al–Al (2.78 Å) and 4.6 Y–Y (3.40 Å) bonds per nm², for the two new faces together.", "The slab is bare and stoichiometric. A learned potential (PET-OMat) chose its cut and starting positions, from which r²SCAN relaxed it. A reconstruction may have been missed, and no other thickness was tried."], "caution": "The crystal's structure or ground state is in some doubt; see the notes after the results.", "structure": {"origin_choice": 2, "cell": {"a": 7.855}, "sites": [["Y", "8a", 0.125, 0.125, 0.125], ["Al", "16d", 0.5, 0.5, 0.5]], "relaxed_in": "r²SCAN", "starting_structure": "a calculated one from the Materials Project", "slab": {"atoms": 30, "thickness_A": 13.9, "surface_cell": {"a": 5.55, "b": 7.85, "gamma": 90.0}}}, "values": {"surface_energy_J_per_m2": 1.42, "work_function_eV": 3.94, "tensile_surface_stress_averaged_over_directions_N_per_m": 0.8, "outer_atoms_move_out_from_slab_middle_A": {"Al": -0.19}}, "ground_state": {"method": "r²SCAN", "program": "dft", "energy_above_hull_meV_per_atom": 0, "magnetic_order": "none"}, "notes_on_the_results": {"notes": ["Another cut of this face gives 1.51 J/m², as the mean of its two sides.", "The remaining notes are on the crystal's structure and ground state.", "Learned potentials relaxed some other structures of this formula and put them higher, and DFT didn't calculate them, so one may still be lower."]}, "run_times": {"this_property": ["The learned potential PET-OMat, first guess at the structure, which DFT may not use (6 atoms): 8 s on 4 vCPUs (AMD EPYC).", "The learned potential PET-OMat, screening and relaxations of candidate slabs, 3 runs (at most 112 atoms): from 28 s (1 face) to 2.0 min (7 faces) on 16 vCPUs, summing to 3.1 min.", "r²SCAN relaxation in a fixed cell, 2 runs (cell with vacuum, 4 steps): 36 s (18 atoms, 49 k-points) and 73 s (48 atoms, 25 k-points) on 4 vCPUs.", "r²SCAN relaxation in a fixed cell, 5 runs (cell with vacuum): from 21 s (24 atoms, 49 k-points, 4 steps) to 42 s (30 atoms, 35 k-points, 4 steps) on 16 vCPUs (AMD EPYC), summing to 2.8 min.", "r²SCAN single point, 6 runs: from 19 s (6 atoms, 1,500 k-points) to 65 s (18 atoms, 100 k-points, cell with vacuum) on 4 vCPUs, summing to 3.8 min.", "r²SCAN single point (36 atoms, 60 k-points, cell with vacuum): 4 s on one H100 GPU.", "r²SCAN single point, 6 runs: from 27 s (30 atoms, 70 k-points, cell with vacuum) to 60 s (48 atoms, 50 k-points, cell with vacuum) on 16 vCPUs (AMD EPYC), summing to 3.9 min.", "Together these used 3.0 vCPU-hours and 4 s of an H100.", "These runs were for 7 cuts of its faces together."]}}